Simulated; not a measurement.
{"formula": "Ti2MoS4", "space_group": "C2/m", "property": "orbital make-up of the electronic states", "method": {"name": "r²SCAN, with Löwdin's projections of the states", "program": "our DFT code", "known_error": "In our tests on 61 crystals, our DFT code and VASP agreed within 0.05 eV on a centre and 1 point on a share nine times in ten, but another choice of orbitals often changes a share by 10 to 60% of itself, and typically moves a centre by 0.1 eV, or by 0.3 for an early metal's d and 0.7 for a metal's p."}, "notes": ["Our DFT code projects the states on free atoms' orbitals, made orthogonal by Löwdin's method, and our own script averages over energy, so counts and shares are approximate.", "A shell's centre is the mean energy of the middle 80% of its filled states, over all its element's atoms, and its marks are the means around their 10% and 90% points. Its count includes its share of the bonds, so a formally empty shell has one too.", "Energies are from the Fermi level, and states are counted down to −17 eV. A shell may have gaps between its marks, so its centre is a mean and needn't be a level. Weight in a distant band can pull a mark far out, and the centre too.", "Densities of states are of both spins, and are converged to about 5%, except beside narrow peaks and in dips. Those at the Fermi level are averaged over about 0.1 eV, so beside a steep edge they take in its tail.", "The rest of the states lies in shells that aren't named, such as most elements' outer s, or in no orbital, as between the atoms. Most metals' empty p shells aren't projected on, so their neighbours' counts and shares take in part of that weight.", "The remaining notes are on the crystal's structure and ground state.", "Without a U, r²SCAN can turn an insulating sulfide or selenide with moments into a metal, as r²SCAN did GaV₄S₈ in our tests, though most such metals had no gap in HSE06 either.", "r²SCAN can give a metal moments that are too large, or that the real one lacks, and can choose the wrong order."], "caution": "The crystal's structure or ground state is in some doubt; see the notes after the results.", "values": {"filled_shells": {"Ti 3d": {"electrons_per_atom": 2.9, "centre_eV": -2.89, "lower_mark_eV": -7.9, "upper_mark_eV": -0.3}, "Mo 4d": {"electrons_per_atom": 5.1, "centre_eV": -3.54, "lower_mark_eV": null, "upper_mark_eV": -1.1}, "S 3p": {"electrons_per_atom": 4.6, "centre_eV": -4.71, "lower_mark_eV": -6.6, "upper_mark_eV": -2.8}}, "states_at_the_fermi_level_per_eV_per_atom": 0.33, "mean_states_per_eV_per_atom_in_ranges_from_the_fermi_level": {"−1.5 to 0 eV": 0.39, "−0.3 to 0 eV": 0.31, "0 to 0.3 eV": 0.69, "0 to 1.5 eV": 0.81}, "shares_at_the_fermi_level_percent": {"Ti 3d": 62, "Mo 4d": 23, "S 3p": 10, "the rest": 5}, "states_at_the_fermi_level_per_eV_per_atom_of_its_element": {"Ti 3d": 0.73, "Mo 4d": 0.54, "S 3p": 0.056}}, "structure": {"cell": {"a": 13.282, "b": 3.353, "c": 6.166, "beta": 119.02}, "sites": [["Ti", "4i", 0.2571, 0, 0.217], ["Mo", "2a", 0, 0, 0], ["S", "4i", 0.1142, 0, 0.7845], ["S", "4i", 0.365, 0, 0.6994]], "relaxed_in": "r²SCAN", "starting_structure": "a calculated one from the Open Quantum Materials Database"}, "ground_state": {"method": "r²SCAN", "program": "our DFT code", "energy_above_hull_meV_per_atom": 81, "magnetic_order": "antiferromagnetic"}, "notes_on_the_results": {"notes": ["Part of Mo 4d lies far down, among the s bands, which pull its lower mark down to −8.2 eV, so that isn't given as a value.", "Within 1.5 eV of the Fermi level the density of states, per eV and atom and averaged over about 0.1 eV, is highest (1.02) at +0.55 eV. Within 1.5 eV of the Fermi level it is lowest (0.25) at −1.15 eV.", "The remaining notes are on the crystal's structure and ground state.", "In its magnetic order, a distortion strains the crystal by up to 0.2% and shifts atoms by up to 0.04 Å, which is averaged out in the structure that is given."]}, "run_times": {"this_property": ["Our DFT code, r²SCAN single point with density of states (28 atoms, 144 k-points, 600-point k-mesh for the density of states, spin-polarised): 6.4 min on 16 vCPUs (Intel Xeon)."]}}